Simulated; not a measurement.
{"material": "amorphous Pr₀.₆Ga₀.₄O₁.₅ on Si", "family": "amorphous insulators on silicon, germanium and other cubic channels", "design": {"channel": "Si", "host": "Pr", "guest": "Ga", "share": 0.4, "nitrogen": 0}, "what": "one periodic stack of amorphous Pr₀.₆Ga₀.₄O₁.₅ and Si(001), with two interfaces", "formula": "Ga18Pr28O85Si88", "method": "A stack is periodic, with two abrupt interfaces on Si(001), and has no native oxide, interlayer, hydrogen or fixed charge. The insulator has just enough extra anions to take the electrons of the faces' cut bonds. The insulator was melted and quenched between the faces by the learned potential PET-MAD, with every mass set to 25 u, under restraints that keep the channel whole, its back bonds free of anions, the anions apart and the film unpolarised. Then r²SCAN relaxed it for up to about eight steps at one k-point, with the channel's inner planes held, and lined up the two sides by the potentials at their atoms. The insulator's edges are medians over 6 cells of the glass alone, which PET-MAD quenched and r²SCAN relaxed. They are from PBE0 with 1/ε∞ of exact exchange, in one snapshot of PET-MAD's zero-point and 300 K vibrations. The channel's edges are HSE06's at r²SCAN's lattice, with the valence edge raised as spin–orbit coupling raises r²SCAN's. The code is our DFT code, but for the channel's lattice and spin–orbit shift and the glass's ε∞, which are VASP's.", "check_against_measurements": {"summary": "This method failed its check, against internal photoemission from one group on 12 channels and photoemission from seven groups on silicon. Between channels, a change in the insulator's conduction edge over the channel's valence edge was 0.68 eV off (root mean square), where 0.5 was allowed and predicting no change gives 0.70. A change of insulator was 0.69 eV off for electrons, against 0.64, and 0.87 for holes, against 0.92. Without silica, both were about twice as far off as predicting no change. Against internal photoemission, the conduction edges of insulators other than silica lay 0.5 eV too low on silicon, on average, and 0.5 eV too high on germanium. Barriers for holes were 0.7 eV too high on average, and Al₂O₃'s and HfO₂'s on silicon 0.9 to 2.3 eV too high. Nine of the alloy channels weren't compared, SiGe among them. The channel's gap, which the barrier for electrons subtracts, is unchecked, as are the density, the permittivity and the bonds.", "properties": {}}, "known_limit": "Where our DFT code holds a lanthanide's 4f shell in the core, it uses pslibrary's PAW files with an added f projector. That projector was set by agreement with VASP, so a repeat in VASP isn't wholly independent.", "caveats": ["The potential feels no long-range field, and it sets where the ions near the interface end up, and so the interface's dipole. Melting eight pairs again in r²SCAN moved their mean barriers by up to 0.7 eV, and the standard errors leave that out.", "A stack has a gap if r²SCAN gives it over 0.3 eV at its one k-point. The others are averaged in, and the mean is unsound if they are the majority.", "The learned potential treated Pr as La. DFT has Pr with its 4f shell in the core, so the edges leave out any 4f levels.", "By our own rule, a cell is partly crystallised if its cations' strongest Bragg peak is over half a perfect crystal's. Glassy ones have 0.15 to 0.4 of it, and some lie between.", "The hybrid's gaps of these glasses can miss those of real films by about 2 eV either way. Silica's is 9.9 eV against a measured 8.9 (Afanas'ev and Stesmans, 2000)."], "this_stack": {"electron_barrier_ev": 2.414, "hole_barrier_ev": 1.551, "r2scan_gap_at_one_k_point_ev": 0.228}, "mean_of_all_stacks": {"electron_barrier_ev": 1.51, "hole_barrier_ev": 2.455, "percent_with_a_gap": 60.0}, "partly_crystallised": false, "strongest_bragg_peak_of_the_cations": 0.272, "mean_atom_of_the_channel_faces": {"bonds_to_insulator_anions": 2.0, "bonds_to_insulator_cations": 0.0, "bonds_along_the_face": 0.0, "share_with_under_four_bonds": 0.0}, "largest_force_left_ev_angstrom": 0.705, "quench_ps": 14.1, "structure_from_learned_potential": {"lattice_angstrom": [[10.88, 0.0, 0.0], [0.0, 10.88, 0.0], [0.0, 0.0, 32.21]], "sites_fractional": [["Si", 0.9735, 0.9795, 0.424], ["Si", 0.2733, 0.262, 0.426], ["Si", 0.0152, 0.5148, 0.4183], ["Si", 0.2266, 0.7144, 0.4221], ["Si", 0.5107, 0.0115, 0.4236], ["Si", 0.7212, 0.2182, 0.425], ["Si", 0.4776, 0.4735, 0.4224], ["Si", 0.771, 0.7664, 0.4231], ["Si", 0.1277, 0.3668, 0.3813], ["Si", 0.3755, 0.1232, 0.3808], ["Si", 0.1226, 0.8709, 0.383], ["Si", 0.3722, 0.6159, 0.3795], ["Si", 0.6221, 0.3668, 0.3814], ["Si", 0.8688, 0.1206, 0.3811], ["Si", 0.6239, 0.872, 0.3815], ["Si", 0.875, 0.6274, 0.3785], ["Si", 0.9973, 0.2467, 0.3392], ["Si", 0.2478, 0.9974, 0.3397], ["Si", 0.0008, 0.7514, 0.3373], ["Si", 0.2467, 0.4943, 0.3373], ["Si", 0.4979, 0.2474, 0.3375], ["Si", 0.7463, 0.997, 0.3379], ["Si", 0.4981, 0.7475, 0.339], ["Si", 0.7475, 0.497, 0.339], ["Si", 0.125, 0.125, 0.2955], ["Si", 0.375, 0.375, 0.2955], ["Si", 0.125, 0.625, 0.2955], ["Si", 0.375, 0.875, 0.2955], ["Si", 0.625, 0.125, 0.2955], ["Si", 0.875, 0.375, 0.2955], ["Si", 0.625, 0.625, 0.2955], ["Si", 0.875, 0.875, 0.2955], ["Si", 0.0, 0.0, 0.2533], ["Si", 0.25, 0.25, 0.2533], ["Si", 0.0, 0.5, 0.2533], ["Si", 0.25, 0.75, 0.2533], ["Si", 0.5, 0.0, 0.2533], ["Si", 0.75, 0.25, 0.2533], ["Si", 0.5, 0.5, 0.2533], ["Si", 0.75, 0.75, 0.2533], ["Si", 0.125, 0.375, 0.2111], ["Si", 0.375, 0.125, 0.2111], ["Si", 0.125, 0.875, 0.2111], ["Si", 0.375, 0.625, 0.2111], ["Si", 0.625, 0.375, 0.2111], ["Si", 0.875, 0.125, 0.2111], ["Si", 0.625, 0.875, 0.2111], ["Si", 0.875, 0.625, 0.2111], ["Si", 0.0, 0.25, 0.1689], ["Si", 0.25, 0.0, 0.1689], ["Si", 0.0, 0.75, 0.1689], ["Si", 0.25, 0.5, 0.1689], ["Si", 0.5, 0.25, 0.1689], ["Si", 0.75, 0.0, 0.1689], ["Si", 0.5, 0.75, 0.1689], ["Si", 0.75, 0.5, 0.1689], ["Si", 0.125, 0.125, 0.1267], ["Si", 0.375, 0.375, 0.1267], ["Si", 0.125, 0.625, 0.1267], ["Si", 0.375, 0.875, 0.1267], ["Si", 0.625, 0.125, 0.1267], ["Si", 0.875, 0.375, 0.1267], ["Si", 0.625, 0.625, 0.1267], ["Si", 0.875, 0.875, 0.1267], ["Si", 0.0035, 0.9947, 0.0857], ["Si", 0.2558, 0.2439, 0.0839], ["Si", 0.0033, 0.4958, 0.0827], ["Si", 0.2527, 0.7464, 0.0828], ["Si", 0.5034, 0.9958, 0.0828], ["Si", 0.7541, 0.2453, 0.0827], ["Si", 0.5041, 0.4959, 0.0838], ["Si", 0.7565, 0.7429, 0.0844], ["Si", 0.1294, 0.3653, 0.0411], ["Si", 0.3775, 0.1171, 0.0392], ["Si", 0.1218, 0.8695, 0.042], ["Si", 0.3791, 0.6186, 0.0403], ["Si", 0.6298, 0.3712, 0.0402], ["Si", 0.879, 0.1108, 0.0419], ["Si", 0.6333, 0.8669, 0.0423], ["Si", 0.8795, 0.6196, 0.0394], ["Si", 0.0227, 0.215, 0.0009], ["Si", 0.226, 0.0083, 0.999], ["Si", 0.9889, 0.7603, 0.9962], ["Si", 0.2769, 0.4677, 0.9994], ["Si", 0.49, 0.2611, 0.9981], ["Si", 0.7774, 0.9645, 0.9982], ["Si", 0.5277, 0.726, 0.0001], ["Si", 0.7366, 0.5127, 0.9965], ["Ga", 0.3894, 0.2794, 0.7766], ["O", 0.8711, 0.874, 0.436], ["Pr", 0.1515, 0.0624, 0.8899], ["O", 0.88, 0.8609, 0.9833], ["Ga", 0.609, 0.1978, 0.8341], ["O", 0.3233, 0.8953, 0.8812], ["O", 0.109, 0.7646, 0.7724], ["O", 0.5378, 0.5308, 0.4631], ["O", 0.2932, 0.1706, 0.7497], ["O", 0.2842, 0.7579, 0.4656], ["O", 0.2908, 0.0603, 0.5511], ["Pr", 0.4452, 0.5377, 0.8221], ["O", 0.2465, 0.593, 0.6106], ["Ga", 0.8342, 0.576, 0.5794], ["O", 0.1398, 0.344, 0.5497], ["O", 0.1203, 0.613, 0.4349], ["O", 0.7204, 0.4963, 0.731], ["Pr", 0.1308, 0.7288, 0.6539], ["Pr", 0.9734, 0.3147, 0.6026], ["O", 0.9113, 0.4556, 0.8671], ["O", 0.5203, 0.3524, 0.7501], ["Pr", 0.1004, 0.3567, 0.8152], ["O", 0.2667, 0.9124, 0.6388], ["O", 0.7152, 0.7, 0.463], ["Pr", 0.6381, 0.6607, 0.9027], ["O", 0.8354, 0.7711, 0.7473], ["Ga", 0.4024, 0.0359, 0.7634], ["O", 0.2316, 0.5086, 0.9534], ["O", 0.9989, 0.6534, 0.601], ["O", 0.2712, 0.1984, 0.6615], ["O", 0.0405, 0.9839, 0.7337], ["O", 0.8247, 0.7294, 0.8688], ["O", 0.3425, 0.1434, 0.8957], ["O", 0.0802, 0.3794, 0.6625], ["O", 0.9456, 0.5668, 0.7974], ["O", 0.8742, 0.8743, 0.6696], ["O", 0.1558, 0.3938, 0.7452], ["O", 0.8052, 0.4776, 0.6263], ["O", 0.3762, 0.3687, 0.4366], ["Ga", 0.7038, 0.8351, 0.5718], ["O", 0.9209, 0.1287, 0.8819], ["O", 0.5713, 0.24, 0.5483], ["O", 0.47, 0.0332, 0.619], ["O", 0.4704, 0.5992, 0.7554], ["Pr", 0.7215, 0.2367, 0.7249], ["O", 0.3682, 0.5679, 0.5324], ["O", 0.0628, 0.1401, 0.8088], ["O", 0.483, 0.7805, 0.9556], ["O", 0.5594, 0.8308, 0.8684], ["Pr", 0.4894, 0.0001, 0.9201], ["O", 0.4322, 0.5761, 0.8961], ["O", 0.0266, 0.0432, 0.4655], ["O", 0.4389, 0.9521, 0.4621], ["Ga", 0.9415, 0.6222, 0.8538], ["O", 0.8325, 0.7371, 0.5533], ["O", 0.9564, 0.2721, 0.9605], ["O", 0.6599, 0.2024, 0.6605], ["O", 0.9203, 0.3166, 0.7341], ["Pr", 0.0213, 0.4583, 0.9293], ["O", 0.3165, 0.3602, 0.8205], ["O", 0.3891, 0.8082, 0.5572], ["Pr", 0.7103, 0.8297, 0.81], ["O", 0.7681, 0.2197, 0.8092], ["Pr", 0.1644, 0.5838, 0.5442], ["Ga", 0.0209, 0.4395, 0.7131], ["Ga", 0.3566, 0.9442, 0.5877], ["Ga", 0.9818, 0.8112, 0.5727], ["O", 0.5395, 0.2207, 0.9529], ["O", 0.9082, 0.4661, 0.5425], ["O", 0.9845, 0.603, 0.7049], ["Ga", 0.9753, 0.6797, 0.7561], ["Pr", 0.4922, 0.7442, 0.4944], ["O", 0.7841, 0.4672, 0.9515], ["Pr", 0.6191, 0.346, 0.6124], ["Pr", 0.7651, 0.2092, 0.922], ["O", 0.2719, 0.6363, 0.6917], ["O", 0.3258, 0.7148, 0.8221], ["O", 0.6202, 0.1097, 0.4399], ["Pr", 0.2147, 0.9499, 0.4969], ["O", 0.625, 0.8929, 0.5261], ["O", 0.6472, 0.6065, 0.8286], ["O", 0.2685, 0.9419, 0.9567], ["Pr", 0.6362, 0.9625, 0.6625], ["Ga", 0.5534, 0.4973, 0.7212], ["O", 0.2766, 0.9444, 0.7866], ["O", 0.4939, 0.15, 0.7957], ["Pr", 0.3522, 0.2748, 0.544], ["Ga", 0.9209, 0.9762, 0.6223], ["Pr", 0.4605, 0.6206, 0.5941], ["O", 0.7138, 0.0252, 0.9582], ["O", 0.4376, 0.9969, 0.7075], ["Ga", 0.8949, 0.1073, 0.8261], ["O", 0.9493, 0.4548, 0.4578], ["O", 0.869, 0.9652, 0.7984], ["Ga", 0.8787, 0.9304, 0.728], ["O", 0.5243, 0.496, 0.6654], ["O", 0.974, 0.1257, 0.6423], ["Pr", 0.2964, 0.4301, 0.6628], ["O", 0.0959, 0.9049, 0.8422], ["O", 0.0593, 0.6996, 0.9574], ["O", 0.5058, 0.8968, 0.7872], ["O", 0.7598, 0.9877, 0.5952], ["Pr", 0.0078, 0.2685, 0.4954], ["O", 0.6589, 0.5445, 0.5573], ["O", 0.1268, 0.1162, 0.9824], ["O", 0.1088, 0.6393, 0.8659], ["Pr", 0.1035, 0.1794, 0.7064], ["Pr", 0.7052, 0.0999, 0.5279], ["Pr", 0.2786, 0.7185, 0.9238], ["Ga", 0.1625, 0.7554, 0.8267], ["Pr", 0.7583, 0.447, 0.8045], ["O", 0.1047, 0.8005, 0.5333], ["Pr", 0.7431, 0.4963, 0.4932], ["O", 0.7726, 0.2665, 0.4692], ["O", 0.1521, 0.3331, 0.8886], ["O", 0.6313, 0.6211, 0.9847], ["Pr", 0.3648, 0.3452, 0.9021], ["Pr", 0.7564, 0.6591, 0.6781], ["O", 0.745, 0.0304, 0.7237], ["Ga", 0.4123, 0.8594, 0.8338], ["O", 0.6357, 0.0959, 0.8773], ["O", 0.5797, 0.3558, 0.8521], ["O", 0.5928, 0.7729, 0.6998], ["O", 0.6377, 0.7588, 0.6169], ["Ga", 0.1038, 0.9714, 0.7876], ["O", 0.3804, 0.3626, 0.9856], ["O", 0.8941, 0.1916, 0.5466], ["O", 0.4093, 0.3829, 0.6013], ["Ga", 0.3519, 0.0545, 0.661], ["O", 0.2286, 0.2103, 0.4705], ["Pr", 0.3958, 0.7715, 0.7284]]}, "structure_after_r2scan": {"lattice_angstrom": [[10.88, 0.0, 0.0], [0.0, 10.88, 0.0], [0.0, 0.0, 32.21]], "sites_fractional": [["Si", 0.9752, 0.9854, 0.4265], ["Si", 0.2734, 0.2689, 0.427], ["Si", 0.0164, 0.5224, 0.4206], ["Si", 0.23, 0.7217, 0.4243], ["Si", 0.5117, 0.0208, 0.426], ["Si", 0.7237, 0.2265, 0.4271], ["Si", 0.4789, 0.4807, 0.4243], ["Si", 0.7736, 0.7699, 0.4265], ["Si", 0.1274, 0.3726, 0.3814], ["Si", 0.3753, 0.128, 0.3808], ["Si", 0.1234, 0.8755, 0.3833], ["Si", 0.3731, 0.6215, 0.3799], ["Si", 0.6237, 0.3727, 0.3818], ["Si", 0.8699, 0.1253, 0.382], ["Si", 0.6241, 0.8755, 0.3832], ["Si", 0.8747, 0.6316, 0.3791], ["Si", 0.9987, 0.249, 0.3397], ["Si", 0.2491, 0.9994, 0.3399], ["Si", 0.0022, 0.7537, 0.3383], ["Si", 0.2489, 0.4975, 0.3381], ["Si", 0.5004, 0.2504, 0.3384], ["Si", 0.7478, 0.9988, 0.3393], ["Si", 0.5004, 0.7505, 0.3397], ["Si", 0.7494, 0.4995, 0.3394], ["Si", 0.125, 0.125, 0.2955], ["Si", 0.375, 0.375, 0.2955], ["Si", 0.125, 0.625, 0.2955], ["Si", 0.375, 0.875, 0.2955], ["Si", 0.625, 0.125, 0.2955], ["Si", 0.875, 0.375, 0.2955], ["Si", 0.625, 0.625, 0.2955], ["Si", 0.875, 0.875, 0.2955], ["Si", 0.0, 0.0, 0.2533], ["Si", 0.25, 0.25, 0.2533], ["Si", 0.0, 0.5, 0.2533], ["Si", 0.25, 0.75, 0.2533], ["Si", 0.5, 0.0, 0.2533], ["Si", 0.75, 0.25, 0.2533], ["Si", 0.5, 0.5, 0.2533], ["Si", 0.75, 0.75, 0.2533], ["Si", 0.125, 0.375, 0.2111], ["Si", 0.375, 0.125, 0.2111], ["Si", 0.125, 0.875, 0.2111], ["Si", 0.375, 0.625, 0.2111], ["Si", 0.625, 0.375, 0.2111], ["Si", 0.875, 0.125, 0.2111], ["Si", 0.625, 0.875, 0.2111], ["Si", 0.875, 0.625, 0.2111], ["Si", 0.0, 0.25, 0.1689], ["Si", 0.25, 0.0, 0.1689], ["Si", 0.0, 0.75, 0.1689], ["Si", 0.25, 0.5, 0.1689], ["Si", 0.5, 0.25, 0.1689], ["Si", 0.75, 0.0, 0.1689], ["Si", 0.5, 0.75, 0.1689], ["Si", 0.75, 0.5, 0.1689], ["Si", 0.125, 0.125, 0.1267], ["Si", 0.375, 0.375, 0.1267], ["Si", 0.125, 0.625, 0.1267], ["Si", 0.375, 0.875, 0.1267], ["Si", 0.625, 0.125, 0.1267], ["Si", 0.875, 0.375, 0.1267], ["Si", 0.625, 0.625, 0.1267], ["Si", 0.875, 0.875, 0.1267], ["Si", 0.0005, 0.9973, 0.0854], ["Si", 0.2533, 0.2475, 0.0844], ["Si", 0.0017, 0.4973, 0.0828], ["Si", 0.2514, 0.7485, 0.083], ["Si", 0.5018, 0.9983, 0.0832], ["Si", 0.7522, 0.2481, 0.0829], ["Si", 0.5007, 0.5004, 0.0842], ["Si", 0.7539, 0.7455, 0.0849], ["Si", 0.1295, 0.37, 0.0407], ["Si", 0.3748, 0.1222, 0.0407], ["Si", 0.1198, 0.8712, 0.0424], ["Si", 0.379, 0.6248, 0.0394], ["Si", 0.6256, 0.3764, 0.0416], ["Si", 0.8772, 0.1164, 0.0412], ["Si", 0.6323, 0.8711, 0.0427], ["Si", 0.8747, 0.6213, 0.0405], ["Si", 0.0259, 0.2178, 0.0005], ["Si", 0.228, 0.0106, 0.0008], ["Si", 0.9831, 0.7615, 0.9978], ["Si", 0.2764, 0.4749, 0.9984], ["Si", 0.4844, 0.2681, 0.0002], ["Si", 0.7749, 0.9684, 0.998], ["Si", 0.5301, 0.7322, 0.9991], ["Si", 0.7318, 0.515, 0.9971], ["Ga", 0.3695, 0.3234, 0.771], ["O", 0.8739, 0.8781, 0.4368], ["Pr", 0.1261, 0.1238, 0.8879], ["O", 0.8779, 0.8644, 0.9839], ["Ga", 0.6003, 0.2407, 0.8329], ["O", 0.3142, 0.9062, 0.8801], ["O", 0.103, 0.8188, 0.7766], ["O", 0.542, 0.5409, 0.4634], ["O", 0.2827, 0.2008, 0.7468], ["O", 0.2914, 0.7705, 0.4661], ["O", 0.2801, 0.0727, 0.5545], ["Pr", 0.4365, 0.5774, 0.8207], ["O", 0.2683, 0.6257, 0.6157], ["Ga", 0.8539, 0.6074, 0.5804], ["O", 0.1572, 0.3718, 0.5534], ["O", 0.1236, 0.6193, 0.436], ["O", 0.7249, 0.5069, 0.741], ["Pr", 0.146, 0.7509, 0.6568], ["Pr", 0.987, 0.3523, 0.6053], ["O", 0.9204, 0.5003, 0.8693], ["O", 0.4762, 0.3927, 0.7335], ["Pr", 0.0943, 0.3995, 0.8133], ["O", 0.2757, 0.9355, 0.6431], ["O", 0.7219, 0.7034, 0.4666], ["Pr", 0.6288, 0.7028, 0.9009], ["O", 0.8374, 0.8049, 0.7484], ["Ga", 0.4043, 0.079, 0.7634], ["O", 0.2307, 0.5172, 0.9526], ["O", 0.0205, 0.6787, 0.6011], ["O", 0.2715, 0.2311, 0.6539], ["O", 0.0364, 0.0318, 0.7356], ["O", 0.824, 0.7621, 0.8666], ["O", 0.3318, 0.1694, 0.9005], ["O", 0.1006, 0.4239, 0.6629], ["O", 0.9581, 0.6009, 0.7989], ["O", 0.873, 0.9118, 0.6712], ["O", 0.1707, 0.4321, 0.7452], ["O", 0.8279, 0.5112, 0.6281], ["O", 0.3756, 0.3763, 0.4361], ["Ga", 0.717, 0.865, 0.5729], ["O", 0.9039, 0.1702, 0.881], ["O", 0.5792, 0.2758, 0.5534], ["O", 0.4647, 0.0768, 0.6173], ["O", 0.506, 0.6484, 0.7586], ["Pr", 0.7322, 0.2793, 0.7261], ["O", 0.3944, 0.6062, 0.5353], ["O", 0.0534, 0.1864, 0.8113], ["O", 0.4884, 0.7962, 0.9559], ["O", 0.5574, 0.8756, 0.8682], ["Pr", 0.4761, 0.0229, 0.9196], ["O", 0.4232, 0.6103, 0.894], ["O", 0.0286, 0.0493, 0.4674], ["O", 0.439, 0.9666, 0.4647], ["Ga", 0.9544, 0.6668, 0.8554], ["O", 0.8488, 0.7685, 0.5567], ["O", 0.9678, 0.2727, 0.9584], ["O", 0.6699, 0.2402, 0.6611], ["O", 0.9372, 0.3475, 0.7294], ["Pr", 0.0173, 0.47, 0.9308], ["O", 0.3111, 0.3972, 0.8195], ["O", 0.4078, 0.8341, 0.5616], ["Pr", 0.7057, 0.8614, 0.8082], ["O", 0.7608, 0.267, 0.8081], ["Pr", 0.1901, 0.6101, 0.5498], ["Ga", 0.0346, 0.4797, 0.7129], ["Ga", 0.3574, 0.9648, 0.5909], ["Ga", 0.0004, 0.839, 0.5748], ["O", 0.542, 0.2222, 0.9572], ["O", 0.9168, 0.4873, 0.544], ["O", 0.9945, 0.6438, 0.7068], ["Ga", 0.9817, 0.7197, 0.7585], ["Pr", 0.5014, 0.7604, 0.4988], ["O", 0.7859, 0.4549, 0.9551], ["Pr", 0.6391, 0.3908, 0.6151], ["Pr", 0.7549, 0.2214, 0.9277], ["O", 0.2893, 0.6668, 0.698], ["O", 0.3285, 0.7575, 0.813], ["O", 0.6204, 0.1202, 0.4398], ["Pr", 0.2219, 0.97, 0.4971], ["O", 0.6404, 0.9201, 0.5263], ["O", 0.6359, 0.6453, 0.8323], ["O", 0.2828, 0.9418, 0.9612], ["Pr", 0.6439, 0.009, 0.6627], ["Ga", 0.5661, 0.5349, 0.7237], ["O", 0.2796, 0.9949, 0.7916], ["O", 0.4921, 0.2065, 0.7904], ["Pr", 0.3593, 0.2745, 0.5675], ["Ga", 0.9315, 0.0074, 0.6233], ["Pr", 0.4799, 0.6551, 0.6001], ["O", 0.7111, 0.0268, 0.9577], ["O", 0.4408, 0.0357, 0.7077], ["Ga", 0.8831, 0.1493, 0.825], ["O", 0.9474, 0.462, 0.4591], ["O", 0.8545, 0.0069, 0.7985], ["Ga", 0.8768, 0.9694, 0.7303], ["O", 0.565, 0.5554, 0.667], ["O", 0.9813, 0.1602, 0.6422], ["Pr", 0.3171, 0.4627, 0.6722], ["O", 0.0901, 0.958, 0.8436], ["O", 0.0484, 0.6941, 0.9592], ["O", 0.5092, 0.9448, 0.7878], ["O", 0.7694, 0.0194, 0.5964], ["Pr", 0.0226, 0.2938, 0.5008], ["O", 0.6732, 0.5759, 0.5605], ["O", 0.1274, 0.1149, 0.9832], ["O", 0.1194, 0.6921, 0.8677], ["Pr", 0.103, 0.2154, 0.7031], ["Pr", 0.7128, 0.1295, 0.5333], ["Pr", 0.2721, 0.7392, 0.9247], ["Ga", 0.1734, 0.8136, 0.8298], ["Pr", 0.7604, 0.4914, 0.8132], ["O", 0.121, 0.8213, 0.5348], ["Pr", 0.7422, 0.5008, 0.4984], ["O", 0.7733, 0.2762, 0.4711], ["O", 0.1467, 0.3539, 0.8861], ["O", 0.6324, 0.6259, 0.9824], ["Pr", 0.3609, 0.3723, 0.8979], ["Pr", 0.7613, 0.7039, 0.6792], ["O", 0.7459, 0.0711, 0.724], ["Ga", 0.4103, 0.8991, 0.8324], ["O", 0.6188, 0.1435, 0.8778], ["O", 0.5661, 0.3993, 0.8501], ["O", 0.6034, 0.8242, 0.701], ["O", 0.6517, 0.7946, 0.6192], ["Ga", 0.105, 0.0163, 0.7883], ["O", 0.3803, 0.3708, 0.9847], ["O", 0.9019, 0.2206, 0.55], ["O", 0.4293, 0.4224, 0.6114], ["Ga", 0.3525, 0.0882, 0.6621], ["O", 0.2228, 0.2138, 0.4696], ["Pr", 0.4123, 0.8118, 0.7301]]}, "definitions": "The barrier for holes is the channel's valence edge less the insulator's, and that for electrons is the insulator's conduction edge less the channel's. By our own rule, the glass's valence edge passes over one filled level for every 20 anions, which in oxides usually puts it 0.2 to 0.7 eV under the highest, and with nitrogen can put it further. Its conduction edge passes over up to as many empty levels that are spread over fewer than ten atoms.", "run_times": ["r²SCAN and HSE06 on the channel's crystal in our DFT code (8 atoms): 26 s on 16 vCPUs (Intel Xeon).", "melt, quench and vibrations of the glass with PET-MAD, 6 runs (100 atoms): 980 to 1,874 s each on 4 vCPUs (AMD EPYC, Intel Xeon).", "r²SCAN relaxation of the glass in our DFT code, 6 runs (100 atoms): 246 to 1,194 s each on 16 vCPUs (Intel Xeon).", "levels of the glass in our DFT code, once with HSE06 and twice with dielectric-dependent PBE0, 6 runs (100 atoms): 304 to 681 s each on 16 vCPUs (AMD EPYC, Intel Xeon).", "melt and quench of the insulator on the channel with PET-MAD, 10 runs (219 atoms): 520 to 1,505 s each on 16 vCPUs (AMD EPYC, Intel Xeon).", "r²SCAN relaxation of the stack in our DFT code, 10 runs (219 atoms): 236 to 519 s each on 16 vCPUs (Intel Xeon)."]}